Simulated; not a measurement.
{"formula": "AgTi2(PO4)3", "space_group": "R-3c", "property": "band gap under pressure", "method": {"name": "r²SCAN, from cells of slightly less and more volume with the shape and atoms relaxed, at 0 K", "program": "dft", "known_error": "In our tests of r²SCAN on nine mostly stiff crystals without moments, the gap's dE/d ln V was on average 1.0 eV from the measured one and its dE/dP 7 meV per GPa, though a soft crystal's error per GPa can be many times that."}, "notes": ["The remaining notes are on the crystal's structure and ground state.", "r²SCAN puts Cu's and Ag's filled d levels too high, so such a compound's gap is typically 0.8 to 1.5 eV too narrow, and can close."], "caution": "Some of these results are doubtful; see the notes after them.", "structure": {"cell": {"a": 8.536, "c": 22.074}, "sites": [["Ag", "6b", 0, 0, 0], ["Ti", "12c", 0, 0, 0.1455], ["P", "18e", 0.2859, 0, 0.25], ["O", "36f", 0.0269, 0.1981, 0.1935], ["O", "36f", 0.0285, 0.1935, 0.9098]], "relaxed_in": "r²SCAN", "starting_structure": "a calculated one from the Materials Cloud three-dimensional crystals database, as copied in the data set Massive Atomic Diversity"}, "values": {"gap_slope_with_pressure_meV_per_GPa": null, "gap_slope_with_log_volume_eV": null, "least_direct_gap_slope_with_log_volume_eV": null, "hydrostatic_bulk_modulus_GPa": 141}, "ground_state": {"method": "r²SCAN", "program": "dft", "energy_above_hull_meV_per_atom": 0, "band_gap_eV": 2.32, "magnetic_order": "none"}, "notes_on_the_results": {"notes": ["With 2% less and more volume (steps of 0.02 in ln V), and the shape and atoms relaxed, the pressure changes by +2.95 and −2.69 GPa, which is a bulk modulus of 141 GPa. Each 1% of volume changes a by 0.29% and c by 0.42%.", "The r²SCAN gap changes by −43 meV when squeezed and by +33 meV when stretched. Those make no single slope. The squeezed side alone gives a dE/d ln V of 2.14 eV and the stretched side 1.67, and neither counts as a result.", "The least direct gap changes by −44 meV when squeezed and by +34 meV when stretched. Those make no single slope. The squeezed side alone gives a dE/d ln V of 2.22 eV and the stretched side 1.71, and neither counts as a result."]}, "run_times": {"this_property": ["r²SCAN relaxation in a fixed cell, 5 runs (36 atoms, 108 k-points): from 23 s (4 steps) to 44 s (6 steps) on 16 vCPUs, summing to 2.8 min.", "r²SCAN single point with band energies, 3 runs (36 atoms, bands at 26 k-points): from 10 s (3×3×3 k-mesh) to 23 s (25 k-points) on 16 vCPUs, summing to 47 s.", "Together these used 57 vCPU-minutes."]}}